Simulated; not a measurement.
{"formula": "Au6In2Sn", "space_group": "C2/m", "property": "plasma frequency and Fermi velocity", "method": {"name": "r²SCAN", "program": "The DFT code and BoltzTraP2 26.3.1", "known_error": "In our tests on 28 metals, its plasma frequencies missed the measured ones by 13% in the median and were mostly too high, most of all in the magnets Fe and FeSn, at 1.7 and 2.6 times the measured."}, "notes": ["BoltzTraP2 interpolated the bands from 7354 irreducible k-points. The sums over the Fermi surface are at 300 K, without spin–orbit coupling. The plasma frequency is Drude's, unscreened. All electrons are taken to have one mean free path λ, which isn't calculated. Correlations that make electrons heavier are left out."], "structure": {"cell": {"a": 4.897, "b": 17.069, "c": 4.901, "beta": 118.35}, "sites": [["Au", "4i", 0.3345, 0, 0.1661], ["Au", "8j", 0.1663, 0.1648, 0.332], ["In", "4g", 0, 0.3291, 0], ["Sn", "2c", 0, 0, 0.5]], "relaxed_in": "r²SCAN", "starting_structure": "a calculated one from the Alexandria database"}, "values": {"plasma_frequency_eV": 6.66, "rms_fermi_velocity_1e5_m_per_s": 10.6, "resistivity_times_mean_free_path_1e-16_ohm_m2": 12.3, "lowest_plasma_frequency_eV": 5.56, "highest_plasma_frequency_eV": 7.35, "resistivity_times_mean_free_path_along_best_axis_1e-16_ohm_m2": 10.0, "resistivity_times_mean_free_path_along_worst_axis_1e-16_ohm_m2": 17.3}, "ground_state": {"method": "r²SCAN", "program": "dft", "energy_above_hull_meV_per_atom": 39, "magnetic_order": "none"}, "notes_on_the_results": {"notes": ["The plasma frequency is 7.35 eV at 11° from [101], 6.95 at 11° from [10−1] and 5.56 along b, with a root mean square of 6.66. On their own k-mesh, these sums have 0.31 states per eV and atom at the Fermi level.", "The resistivity times λ is 10.0 × 10⁻¹⁶ Ω m² at 8° from [101], 11.6 at 8° from [10−1] and 17.3 along b, with a harmonic mean of 12.3."]}, "run_times": {"this_property": ["r²SCAN single point with band energies, 17 runs (9 atoms, 320 k-points): from 16 s (bands at 137 k-points) to 35 s (bands at 1,051 k-points) on 16 vCPUs (AMD EPYC), summing to 7.7 min.", "BoltzTraP2, band interpolation and Boltzmann transport, 4 runs (9 atoms, 7 bands): from 12 s (412 irreducible k-points) to 51 s (2,932 irreducible k-points) on 4 vCPUs (AMD EPYC), summing to 93 s.", "BoltzTraP2, band interpolation and Boltzmann transport (9 atoms, 7 bands, 7,354 irreducible k-points): 2.9 min on 32 vCPUs (Intel Xeon).", "Together these used 3.7 vCPU-hours."]}}